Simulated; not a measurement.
{"formula": "Fr2PuF6", "space_group": "P-3m1", "property": "band gap", "method": {"name": "HSE06, without phonons or spin–orbit coupling", "program": "dft", "known_error": "We have no test on such magnets, and in our tests on four magnetic dioxides of actinides HSE06 missed the measured gap by 0.3 eV on average."}, "notes": ["Spin–orbit coupling, which is left out, splits a partly filled f shell, and may change this gap markedly.", "The remaining notes are on the crystal's structure and ground state.", "Nearly all the compounds of Fr from which the hull is built are copies of like elements' compounds, so a missing competing phase is likelier than usual.", "A partly filled 5f shell has several states in r²SCAN, and a calculation can end in one that is up to 0.1 eV per atom above the lowest, with another gap and another ranking of the magnetic orders.", "r²SCAN puts the filled 5f levels of plutonium too high and the empty ones too low, so the real gap may be much wider than r²SCAN's, as it was by 1.5 to 2 eV in our tests of three dioxides.", "r²SCAN can choose the wrong magnetic order, or give one to a crystal that really has none."], "caution": "The crystal's structure or ground state is in some doubt; see the notes after the results.", "structure": {"cell": {"a": 6.728, "c": 5.009}, "sites": [["Fr", "2d", "1/3", "2/3", 0.2969], ["Pu", "1a", 0, 0, 0], ["F", "6i", 0.1574, 0.8426, 0.7722]], "relaxed_in": "r²SCAN", "starting_structure": "a guess, made by putting other elements into another crystal's structure, with its cell estimated from like compounds, by learned potentials and a fit to DFT's volumes"}, "values": {"band_gap_eV": 3.98, "gap_type": "direct", "valence_top_at": "M", "conduction_bottom_at": "M", "least_direct_gap_eV": 3.98, "band_gap_with_spin_orbit_eV": null}, "ground_state": {"method": "r²SCAN", "program": "dft", "energy_above_hull_meV_per_atom": 0, "band_gap_eV": 1.59, "band_gap_with_spin_orbit_eV": 1.29, "magnetic_order": "ferromagnetic", "kind_of_order_is_decided_in_this_method": false}, "notes_on_the_results": {"notes": ["Both edges belong to the majority spin.", "HSE06 with spin–orbit coupling isn't set up here for magnets. The change that the coupling makes in r²SCAN would leave a gap of 3.68 eV, but what it does to this partly filled shell there needn't hold in HSE06.", "The remaining notes are on the crystal's structure and ground state.", "The ground state's moments on plutonium are the spins alone, without the orbital moments that spin–orbit coupling brings. The real moments on plutonium, and their order, may be quite different, or they may vanish.", "The magnetic order is undecided, since the lowest states are too close to rank with confidence.", "A distortion to a lower symmetry strains the crystal by up to 0.4% and shifts atoms by up to 0.04 Å, which is averaged out in the structure that is given.", "A run with spin–orbit coupling can settle in several states, so it was started both afresh and from the saved density of a run without the coupling. The start from the density gives the values with the coupling, since it ended 53 meV per Pu atom below the fresh start, which had a gap of 1.62 eV. These starts can't rule out a still lower state. Each run that read the density was on the DFT code, and its time includes a repeat of the run that saved it."]}, "run_times": {"this_property": ["HSE06 single point with band energies, 2 runs (9 atoms, 36 k-points, bands at 7 k-points, spin-polarised): 4.3 to 4.9 min each on 16 vCPUs (AMD EPYC).", "PBEsol+U single point, 2 runs (9 atoms, 18 k-points, spin-polarised): 5 to 7 s each on 4 vCPUs (AMD EPYC).", "PBEsol+U search for the lowest filling of the orbitals (9 atoms, 18 k-points, spin-polarised, light settings): 14 s on 4 vCPUs (AMD EPYC).", "Together these used 2.5 vCPU-hours."]}}